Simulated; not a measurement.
{"formula": "Fe3RhN", "space_group": "Pm-3m", "property": "phonon-limited electrical resistivity", "method": {"name": "Harmonic phonons and their coupling to each spin's electrons by linear response in PBEsol, without spin–orbit coupling, and then the Boltzmann equation with the spins held in the ground state's order, whose result our own script scales to the converged plasma energies", "program": "dft", "known_error": "It leaves out magnons and disorder of the spins, and in our tests it gave 0.24 to 0.79 times the measured resistivities of seven magnets that are ordered at 300 K, and Fe's current a polarisation of 21%, against 77% measured in a film (arXiv:2412.20531)."}, "notes": ["The mesh of phonons stands for a supercell 13 Å wide.", "The current is shared between the spins by Ziman's formula, as if only phonons scattered, and no collision flipped a spin.", "Magnons and disorder of the spins are left out. They add to the resistivity and mix the two spins' currents, the more so the nearer the ordering temperature is, which isn't calculated here.", "A magnet's phonons are interpolated plainly, with no correction from the mesh for the Fermi surface, which can put λ a fifth or more off.", "These numbers are for spins that are held in order, which can itself make directions differ. If the real crystal orders only below 300 K, or not at all, then at 300 K its current isn't polarised, and any disordered moments may scatter more than the phonons do.", "It's in PBEsol since we don't run r²SCAN's linear response on magnets.", "The remaining notes are on the crystal's structure and ground state.", "r²SCAN can give a metal moments that are too large, or that the real one lacks, and can choose the wrong order."], "caution": "Some of these results are doubtful; see the notes after them.", "values": {"resistivity_300K_microohm_cm": 29, "current_weighted_mean_free_path_300K_nm": 2.9, "currents_spin_polarisation_towards_the_majority_percent": 39, "carriers_by_spin": {"majority": {"plasma_energy_eV": 4.3, "states_at_fermi_level_per_eV_per_atom": 0.54, "electron_phonon_coupling_lambda": 0.61, "transport_electron_phonon_coupling": 0.85}, "minority": {"plasma_energy_eV": 2.9, "states_at_fermi_level_per_eV_per_atom": 0.62, "electron_phonon_coupling_lambda": 0.82, "transport_electron_phonon_coupling": 0.85}}}, "structure": {"cell": {"a": 3.837}, "sites": [["Fe", "3c", 0, 0.5, 0.5], ["Rh", "1a", 0, 0, 0], ["N", "1b", 0.5, 0.5, 0.5]], "relaxed_in": "r²SCAN", "starting_structure": "a calculated one from the Materials Project"}, "measured": ["The measured Curie temperature is 505 K (quoted by Bocarsly et al., Chemistry of Materials, 2017)."], "ground_state": {"method": "r²SCAN", "program": "dft", "energy_above_hull_meV_per_atom": 42, "magnetic_order": "ferromagnetic"}, "notes_on_the_results": {"notes": ["The values aren't for the structure given, but for the one to which it relaxes again in PBEsol, where its volume is 4.9% smaller. The moments within its atoms' spheres are 20% below the ground state's, and its net moment is 7.96 μB per formula unit, against the ground state's 9.61.", "The mean free path is so short that a real crystal's resistivity would begin to saturate.", "Any mean free path isn't scaled to the converged plasma energies, and its convergence wasn't checked. With an eighth of the points on the mesh for the Fermi surface, the resistivity differs by 1%. For any spin that carries much of the current, the full mesh's density of states is within 3% of the converged one. The phonons' own mesh wasn't refined.", "The remaining notes are on the crystal's structure and ground state.", "The ground state leaves out spin–orbit coupling, which is strong on Rh, and can change or remove the moments, and with them the order and any gap."]}, "run_times": {"this_property": ["PBEsol single point, 2 runs (5 atoms, spin-polarised): 6 s (256 k-points) and 19 s (1,458 k-points) on 4 vCPUs (Intel Xeon).", "PBEsol relaxation (5 atoms, 686 k-points, spin-polarised, 6 steps): 23 s on 4 vCPUs (Intel Xeon).", "PBEsol DFPT electron–phonon coupling with its ground state and Boltzmann resistivity (5 atoms, 864 k-points, 32-point q-mesh, 16,384-point fine k- and q-mesh, spin-polarised): 10 min on 60 vCPUs (Intel Xeon).", "Together these used 10 vCPU-hours."]}}